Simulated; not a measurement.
{"formula": "LaC6N9", "space_group": "Cmcm", "property": "refractive index and optical absorption", "method": {"name": "r²SCAN by independent particles, moved to HSE06's gap, without excitons, local fields, phonons or spin–orbit coupling", "program": "dft", "known_error": "In our tests on 54 crystals with direct gaps over 1.2 eV, it missed the refractive index measured below the gap by 3% on average, while Abbe numbers were about a quarter too high, and absorption near the edge was often only half the measured."}, "notes": ["Local fields, which are strong in a molecule or a molecular ion, would lower the index most along its bonds, and can halve the birefringence. r²SCAN misplaces the f levels of La, so the transitions from or to them are unreliable.", "Coordinates of k are in the reciprocal axes of the conventional cell.", "The remaining notes are on the crystal's structure and ground state.", "The gap in r²SCAN is typically 20 to 30% too narrow, by our tests."], "values": {"refractive_index_at_long_wavelengths": 1.79, "electronic_permittivity": 3.2, "refractive_index_at_589_nm": 1.83, "refractive_index_at_589_nm_by_polarisation": {"along a": 2.21, "along b": 1.58, "along c": 1.62}, "birefringence_at_long_wavelengths": 0.579, "birefringence_at_589_nm": 0.63, "abbe_number": 29, "onset_of_direct_absorption_at_1_per_μm_eV": 5.21, "onset_above_band_gap_eV": 0.19, "onset_of_direct_absorption_at_10_per_μm_eV": 5.38, "direct_absorption_at_589_nm_per_μm": 0, "efficiency_of_an_ideal_solar_cell_0.5_μm_thick_by_direct_absorption_percent": 0.0}, "structure": {"cell": {"a": 7.965, "b": 11.714, "c": 10.372}, "sites": [["La", "4c", 0, 0.2131, 0.25], ["C", "8g", 0.1408, 0.9137, 0.25], ["C", "16h", 0.1418, 0.3556, 0.5497], ["N", "4c", 0, 0.9696, 0.25], ["N", "8f", 0, 0.3412, 0.0098], ["N", "8g", 0.2284, 0.3692, 0.25], ["N", "16h", 0.225, 0.1349, 0.0949]], "relaxed_in": "r²SCAN", "starting_structure": "a calculated one from the Materials Project"}, "ground_state": {"method": "r²SCAN", "program": "dft", "energy_above_hull_meV_per_atom": 279, "magnetic_order": "none"}, "notes_on_the_results": {"notes": ["Every transition is moved up by 0.90 eV, which makes the least direct gap 5.04 eV, as in HSE06. That is also its band gap, to within 0.02 eV.", "The transition across r²SCAN's least direct gap, at a point near k = (0.2, 0, 0), is forbidden or nearly so: its Kane energy 2|p|²/m is under 0.01 eV. The first transition at that point whose mean Kane energy is 1 eV or more lies 0.92 eV higher.", "Some polarisation reaches 1 per μm at 5.18 eV, and at 5.34 eV all of them do, a spread of 0.16 eV. By axis, it is first reached at 5.18 eV along a, 5.31 eV along b and 5.34 eV along c.", "Up to 12 eV, the mean ε₂, smoothed, has peaks of 3.1 at 5.9 eV, 5.3 at 6.7 eV, 4.1 at 7.8 eV and 3.9 at 8.6 eV.", "The onsets share the error of HSE06's gap. In our tests on crystals other than halides to which it gave 4 to 6 eV, HSE06 missed 14 measured band gaps by 0.4 eV on average, nearly always too narrow, and 28 edges of absorption by as much, either way."]}, "run_times": {"this_property": ["HSE06 single point with band energies (32 atoms, 16 k-points, bands at 5 k-points): 20 s on 16 vCPUs (AMD EPYC).", "r²SCAN single point with independent-particle optics, 2 runs (32 atoms, 48 k-points): 19 s (1 k-point for the optics, 81 empty bands) and 5.5 min (125 empty bands) on 4 vCPUs (AMD EPYC).", "Together these used 29 vCPU-minutes."]}}